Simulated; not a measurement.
{"formula": "ZnSe", "space_group": "P6_3mc", "property": "large polarons", "method": {"name": "r²SCAN, by Fröhlich's model and Feynman's solution of it, from the band masses, the Born charges and the vibrations at Γ", "program": "dft", "known_error": "In our tests on six simple semiconductors and halides, the electrons' coupling lay within 20% of the value that follows from measurements in five (listed by Devreese, arXiv:cond-mat/0004497) and was half of it in CuCl (whose measured phonon we took from memory), and holes, edges of d or f bands and compounds of Pb, Bi or Po weren't tested."}, "notes": ["Spin–orbit coupling is left out. Where an edge is made of the levels of Se, other than s levels, it can change that carrier's mass severalfold, and the other values change with the mass.", "Masses are in electron masses, at the polar phonons' energy from each band edge, and α is the Fröhlich coupling. The model leaves out short-range forces, which can trap a carrier whatever its α.", "The remaining notes are on the crystal's structure and ground state.", "A crystal with this formula and space group has been made, but this one began from another, predicted structure, and needn't have the same arrangement of atoms.", "The gap in r²SCAN is typically 20 to 30% too narrow, by our tests."], "structure": {"cell": {"a": 4.005, "c": 26.191}, "sites": [["Zn", "2a", 0, 0, 0], ["Zn", "2b", "1/3", "2/3", 0.1249], ["Zn", "2b", "1/3", "2/3", 0.3752], ["Zn", "2b", "1/3", "2/3", 0.75], ["Se", "2a", 0, 0, 0.0937], ["Se", "2b", "1/3", "2/3", 0.2185], ["Se", "2b", "1/3", "2/3", 0.4688], ["Se", "2b", "1/3", "2/3", 0.8439]], "relaxed_in": "r²SCAN", "starting_structure": "a guess, made by putting other elements into another crystal's structure, and relaxing or resizing it with learned potentials"}, "values": {"electron_frohlich_coupling": 0.378, "electron_polaron_binding_meV": 12, "electron_polaron_mass_m_e": 0.14, "hole_frohlich_coupling": 0.871, "hole_polaron_binding_meV": 27, "hole_polaron_mass_m_e": 1.2, "mean_longitudinal_polar_phonon_meV": 31}, "ground_state": {"method": "r²SCAN", "program": "dft", "energy_above_hull_meV_per_atom": 0, "magnetic_order": "none"}, "notes_on_the_results": {"notes": ["ε∞ is 6.38 and ε₀ is 9.42, and 1/ε∞ − 1/ε₀, as a mean over directions, is 0.0505. The longitudinal polar modes that screen most lie at about 31 meV.", "Electrons, at Γ: the conductivity mass is 0.13, and α uses ⟨√m⟩² = 0.13. Summed over the polar modes, α is 0.38, and with a mean phonon of 31 meV the length √(ħ/2mω) is 31.3 Å. The polaron is bound by 11.7 meV, and its mass is 0.14.", "Holes, at Γ: the conductivity mass is 0.99, and α uses ⟨√m⟩² = 0.67, over 3 bands. Summed over the polar modes, α is 0.87, and with a mean phonon of 31 meV the length √(ħ/2mω) is 13.6 Å. The polaron is bound by 27.1 meV, and its mass is 1.2. By direction and band, the masses run from about 0.098 to 1.4 or more, so one mass stands for them only roughly.", "Each band within 0.12 eV of an edge is calculated out to 0.4 Å⁻¹ from it, and interpolated smoothly between the calculated directions. The conductivity mass is from the carriers' mean squared speed in those bands, by Boltzmann's weights. Their kT is set to two fifths of the phonons' energy, so that a parabolic band's current would be carried at that energy.", "For the coupling and the range of masses, a band is taken as a parabola in each direction, which understates α and the polaron's mass where it flattens further out. Where it doesn't reach the phonons' energy, the parabola is fitted where it comes nearest to that, and is rough. In the coupling, a split-off band counts by its Boltzmann factor at 300 K, or is left out if it's over 0.04 eV away and flat in some direction. A polaron's mass is the conductivity mass times the factor that Feynman's whole solution gives for the ellipsoid that best fits its band."]}, "run_times": {"this_property": ["r²SCAN DFPT Γ-point phonons, permittivity and Born charges with their ground state (16 atoms, 49 k-points, 200-point k-mesh for the density and further k-points of its own for the field's response): 93 s on 16 vCPUs (AMD EPYC).", "r²SCAN single point with band energies (16 atoms, 36 k-points, bands at 42 k-points): 16 s on 16 vCPUs (AMD EPYC).", "Together these used 29 vCPU-minutes."]}}